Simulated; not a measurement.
{"formula": "HgCd7Te8", "space_group": "F-43m", "property": "point defect", "of": {"defect": "Te on Hg's site"}, "method": {"name": "DD-RSH-CAM supercell at one k-point, with the atoms relaxed from where r²SCAN+rVV10 left them after a search in PBEsol, and corrected for its size, with r²SCAN+rVV10's changes of energy in a larger supercell of 128 atoms", "program": "VASP 6.6.1, with our DFT code for the band gap and the permittivities, and pydefect 0.10.1 for the correction", "known_error": "This sort of defect wasn't checked systematically, but donors' levels deeper than 0.1 eV were 0.4 eV from measured ones on average, and anion vacancies' 0.2 eV; those tests had no larger supercell and no relaxation in the hybrid."}, "notes": ["Charges from +4 to 0 were calculated, in a supercell of 64 atoms whose images lie 13.0 Å apart. There, at one mean-value k-point, away from Γ, VASP relaxed 19 defect structures with PBEsol, and then, with r²SCAN+rVV10, the best at each charge that the defect held. A relaxation stops, often at its first step in the second functional, once it is predicted to gain under 4 meV more in the first or 8 meV in the second, and that gain is counted. One that runs out of steps may have up to 50 meV left. The size correction (after Kumagai and Oba) uses a static permittivity of 11.7.", "Only the nearest neighbours are listed, so longer bonds may be left out.", "The remaining notes are on the crystal's structure and ground state.", "Without spin–orbit coupling, a narrow gap in r²SCAN+rVV10 of a compound of Sb, Te, Hg or Tl can be too wide as well as too narrow.", "With spin–orbit coupling a gap in r²SCAN+rVV10 is usually too narrow, so it needn't be nearer the real one than the gap without."], "caution": "Some of these results are doubtful; see the notes after them.", "structure": {"cell": {"a": 13.037}, "sites": [["Hg", "4a", 0, 0, 0], ["Cd", "4b", 0.5, 0.5, 0.5], ["Cd", "24g", 0.0003, 0.25, 0.25], ["Te", "16e", 0.375, 0.375, 0.375], ["Te", "16e", 0.8747, 0.8747, 0.8747]], "relaxed_in": "r²SCAN+rVV10", "starting_structure": "an ordered model of a disordered alloy, made by putting other elements into a structure from the Materials Project or the Crystallography Open Database and relaxing it with the learned potential PET-OMat"}, "values": {"host_band_gap_eV": 1.64, "stable_charges": [2, 1, 0], "further_charges_may_be_stable": true, "transition_levels": [{"charges": "+2/+1", "above_valence_band_eV": 0.36, "below_conduction_band_eV": 1.28}, {"charges": "+1/0", "above_valence_band_eV": 0.53, "below_conduction_band_eV": 1.11}], "capture_of_a_carrier": {"charge_before": 1, "captures": "electron", "zero_phonon_line_eV": 1.11, "relaxation_energy_eV": 0.39, "mean_phonon_energy_meV": 15, "huang_rhys_factor": 26.5, "classical_barrier_to_nonradiative_capture_eV": 0.33, "emission_peak_if_radiative_eV": 0.72, "emission_width_at_300_K_eV": 0.34}}, "ground_state": {"method": "r²SCAN+rVV10", "program": "our DFT code", "energy_above_hull_meV_per_atom": 2, "magnetic_order": "none"}, "notes_on_the_results": {"notes": ["VASP then relaxed the perfect cell and three of the defect's structures in DD-RSH-CAM, on the same lattice but without dispersion forces. The perfect cell's atoms moved by up to 0.02 Å, which gained 0.01 eV, and the defect's structures were given the same moves beforehand. The valence-band top is the perfect cell's highest level, moved by r²SCAN's step from its k-point to the true top, and the gap of 1.6 eV is DD-RSH-CAM's by our DFT code. These values leave out spin–orbit coupling, which narrows the ground state's gap by 0.25 eV. DD-RSH-CAM's share of exact exchange falls from 100% at short range to 12% at long range, which is the inverse of the crystal's electronic permittivity, and is half way between at 0.4 Å.", "With r²SCAN+rVV10, VASP also relaxed the states that are stable or nearly so in a larger supercell, of 128 atoms whose images lie 18.4 Å apart, and corrected them likewise. That changed their energies by +0.04 eV at +2, +0.13 eV at +1 and +0.06 eV at 0. DD-RSH-CAM wasn't run in that cell, and its energies at those charges are given the same changes.", "As the Fermi level rises through the gap, the defect's charge goes from +2 to +1, then 0. (+2/+1) lies 0.36 eV above the valence-band top and 1.28 eV below the conduction-band bottom. (+1/0) lies 0.53 eV above the valence-band top and 1.11 eV below the conduction-band bottom. No negative state was found to be stable in the gap.", "Counting from the valence-band top, the study from r²SCAN+rVV10's energies, in HSE06's gap of 1.3 eV, has (+2/+1) at 0.17 eV; (+1/0) at 0.40 eV. That puts (+2/+1) 1.11 eV and (+1/0) 0.88 eV below HSE06's conduction-band bottom.", "At a charge of +2, it has 4 Te at 2.85 to 2.94 Å, where Hg had 4 Te at 2.82 Å. At a charge of +1, with one unpaired electron and 86% of the atoms' spin on two Te, it has 4 Te at 2.91 to 3.34 Å, where Hg had 4 Te at 2.82 Å, and lies 0.7 Å off the site. At a charge of 0, it has 3 Te at 2.91 Å, where Hg had 4 Te at 2.82 Å (of which 1 Te is now 3.64 Å away), and lies 1.1 Å off the site.", "The defect's own relaxation in DD-RSH-CAM gained 0.03 eV at +2, 0.03 eV at +1 and 0.05 eV at 0.", "At a charge of +1 the defect can capture an electron from the conduction-band bottom, which frees 1.11 eV. The atoms then move, by 5.6 amu^½ Å in mass-weighted distance, and give 0.39 eV to phonons, so the emission peaks at 0.72 eV. Of that relaxation, 0.05 eV is the correction for the cell's size, mostly for the ions' polarisation beyond it. The motion and its forces are only those within the cell. By the forces that set off that motion, the phonons' mean energy is 15 meV, and so the Huang–Rhys factor is 26. That makes the band 0.18 eV wide at half its height in the cold, and 0.34 eV at 300 K. The two states' parabolas cross 0.33 eV up, which is the classical barrier to capture without light. Any error in DD-RSH-CAM's gap passes into these energies. Stiff modes rule the phonons' mean energy, so the Huang–Rhys factor is a lower bound. This hybrid's light wasn't checked against measurement.", "No run was made at a negative charge, since the search stops where PBEsol shows no level of the defect's own for more electrons, so such a state isn't ruled out.", "The charge +1 is stable by only 0.09 eV, which is within this method's error, so it may not be stable at all.", "The remaining notes are on the crystal's structure and ground state.", "The ground state's band edges weren't searched for again with spin–orbit coupling, so its gap with that may be too wide."]}, "run_times": {"this_property": ["Our DFT code, r²SCAN DFPT permittivity and Born charges with their ground state (16 atoms, 4×4×4 k-mesh, further k-points of its own for the field's response): 86 s on 16 vCPUs (AMD EPYC).", "Our DFT code, RPA@r²SCAN dielectric matrix at one q-point with its ground state (16 atoms, 1 k-point, 2,311 empty bands, 100 eV screening cutoff): 75 s on 16 vCPUs (AMD EPYC).", "Our DFT code, DD-RSH-CAM single point (16 atoms, 3×3×3 k-mesh): 1.8 min on 16 vCPUs (AMD EPYC).", "Our DFT code, DD-RSH-CAM's screened stand-in single point with band energies (16 atoms, 3×3×3 k-mesh, bands at 1 k-point): 2.5 min on 16 vCPUs (AMD EPYC).", "Our DFT code, r²SCAN single point, 2 runs (16 atoms): 5 s (16 k-points) and 16 s (4×4×4 k-mesh) on 4 vCPUs (AMD EPYC).", "Our DFT code, r²SCAN single point with band energies (16 atoms, 4×4×4 k-mesh, bands at 20 k-points): 15 s on 16 vCPUs (AMD EPYC).", "Our DFT code, r²SCAN single point with band energies, 2 runs (16 atoms, 4×4×4 k-mesh): 23 s (bands at 2 k-points) and 26 s (bands at 4 k-points) on 4 vCPUs (AMD EPYC).", "Our DFT code, HSE06 single point with band energies (16 atoms, 3×3×3 k-mesh, bands at 1 k-point): 93 s on 16 vCPUs (AMD EPYC).", "Our DFT code, r²SCAN DFPT Γ-point phonons, permittivity and Born charges with their ground state (16 atoms, 4×4×4 k-mesh, further k-points of its own for the field's response): 3.0 min on 16 vCPUs (AMD EPYC).", "pydefect, finite-size charge corrections, 21 runs: 2 to 4 s each on 4 vCPUs, summing to 50 s.", "Its runs, timed or not, include those on the perfect crystal, and the semilocal search for the defect's structures."]}}